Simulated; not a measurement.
{"material": "amorphous SiO₂/largely crystalline HfO₂ with an oxide layer of 75% Sm and 25% Ti", "family": "dipole layers between amorphous silica and largely crystalline hafnia", "design": {"dopant": "Ti", "codopant": "Sm", "share": 75}, "added_cations_1e14_per_cm2": {"Sm": 5.44, "Ti": 1.81}, "method": "Learned potentials made this structure. NEP89 quenched the two films, and PET-MAD relaxed them, and then, with every mass set to 25 u, melted the middle of the stack at 5000 K, held it at 3200 K for 4.5 ps, cooled it to 1400 K in 9 ps and then to 100 K, and relaxed it. r²SCAN in our DFT code at 500 eV (PAW, Γ point, dipole correction) then relaxed it for up to 12 steps, towards 0.12 eV/Å. Atoms tagged 0 stayed where the potentials put them, and those tagged 2 moved as one body. The undoped stacks' and crystalline oxides' values were calculated beforehand in our DFT code, with the same PAW files. A threshold shift is the vacuum step of a blank, which is the same stack with a layer of HfO₂, less this stack's. The learned potential is poor for open 4f shells, so it melted Y in place of Sm, and only the DFT relaxation tells the two apart. There Sm is trivalent, with its 4f electrons held in the core, so their levels are left out of the gap.", "check_against_measurements": "This method missed its check: for six elements, differences between mean shifts were 0.32 V off, where 0.25 was allowed and predicting no change gives 0.44. That supports a large change's direction, and not its size. The other quantities are unchecked. No measured shift was compared for Sm. Measured with Ti alone, in other stacks: about +0.25 V for 1 nm of its oxide (Maeng et al., Applied Physics Letters 96, 082905, 2010).", "limits": "There is no silicon channel, gate metal or fixed charge, and the layer was put at the interface by hand. The potentials have no explicit long-range electrostatics. PET-MAD's energies favour large dipoles more than r²SCAN's do, so it probably exaggerates differences between layers. The slab's free faces can set its gap. The melt's height is fixed by an assumed volume for each oxide, which the added thickness mostly repeats.", "note": "This is one small glass. Its step scatters from glass to glass by 0.6 to 1.2 V, depending on the layer, so only the mean of many is a prediction. A state's shares are as our DFT code divides it among the atoms, and another division would give other shares.", "caution": "Some of these results are doubtful; see the notes after them.", "zero_of_the_shifts": "The blank only adds HfO₂ to HfO₂, which should shift nothing, yet its vacuum step lies 0.26 ± 0.05 V from that of the stack with no layer, for an unknown cause. So the zero of these shifts is unsure by about that much, and those from the blank were mostly more negative than the measured ones.", "threshold_shift_of_all_cells_V": {"mean": -0.375, "standard_error": 0.073, "cells": 128, "mean_from_the_stack_with_no_layer": -0.11}, "r2SCAN": {"vacuum_step_hafnia_less_silica_eV": -1.22, "slab_gap_eV": 3.703, "highest_filled_state_shares": {"O": 0.95, "Si": 0.0, "Hf": 0.05, "Ti": 0.0, "Sm": 0.0}, "lowest_empty_state_shares": {"O": 0.19, "Si": 0.01, "Hf": 0.02, "Ti": 0.77, "Sm": 0.02}, "threshold_shift_V": -0.685, "largest_force_left_eV_per_angstrom": 0.108, "dopants": {"Sm": {"effective_coordination_number": 5.98, "oxygen_bond_angstrom": 2.365, "share_of_its_oxygens_on_Si": 0.48, "share_of_its_oxygens_on_Hf": 0.52}, "Ti": {"effective_coordination_number": 4.94, "oxygen_bond_angstrom": 1.907, "share_of_its_oxygens_on_Si": 0.18, "share_of_its_oxygens_on_Hf": 0.82}}, "Si_O_Si_bridges": 42, "oxygens_on_one_Si": 12, "O_O_bonds": 0}, "structure_from_the_learned_potentials": {"cell_angstrom": [10.5, 10.5, 29.0], "elements": "O O O O O Si O Si O O O O Si O Si O Si O Si O O O O Si O Si Si Si O Si O O O Si O Si Si O Si Si O O Si O O Si O Si O O O O O O O Si Si O O O O Si O O O O O O Si O O Si O Hf O O O O Hf Hf O O Hf O O Hf O O Hf O Hf O O O O O Hf O Hf O O O O O O O Hf O O O Hf Hf Hf O O Hf O Hf Hf O O O Hf Hf Hf O O O O O O Hf Hf Hf O O Hf O O O O O O Hf Ti Sm O Ti O O Sm O O O O O Sm Sm O O O Sm O Sm O", "tags": "000101110101011001100000000101101110000000101101110011000101111110111101122221211211221121212222121122221221211221121212221111222112111211111212111111111111111111111", "positions_angstrom": [[1.98, 3.914, 7.847], [7.871, 2.614, 7.964], [5.545, 5.747, 6.469], [5.293, 8.338, 10.452], [4.013, 0.08, 5.888], [1.094, 1.655, 12.054], [3.378, 4.529, 10.519], [1.927, 4.644, 11.276], [9.98, 6.447, 5.087], [9.144, 5.648, 16.713], [4.756, 4.007, 8.236], [4.833, 2.278, 10.3], [0.583, 4.335, 8.576], [7.201, 9.772, 9.476], [4.102, 9.108, 11.278], [0.914, 9.46, 8.826], [7.845, 2.907, 6.35], [10.069, 1.618, 12.577], [2.047, 10.456, 9.442], [8.814, 4.104, 5.828], [8.344, 1.584, 5.514], [6.611, 7.559, 8.146], [1.002, 4.284, 5.433], [5.262, 9.753, 6.505], [1.362, 9.98, 6.312], [8.335, 0.04, 6.036], [10.143, 5.045, 5.927], [8.803, 9.321, 13.181], [5.351, 8.254, 5.881], [9.331, 4.743, 15.382], [7.812, 10.276, 14.037], [2.798, 0.661, 8.14], [8.002, 7.927, 13.536], [7.919, 0.119, 10.627], [1.876, 0.938, 13.351], [9.176, 7.733, 5.725], [5.084, 4.227, 6.667], [10.095, 8.07, 7.022], [2.203, 3.553, 6.259], [0.196, 9.522, 7.377], [6.27, 3.27, 6.099], [4.989, 9.603, 8.092], [5.329, 1.488, 11.636], [9.394, 0.018, 7.292], [8.923, 1.137, 9.916], [4.694, 3.861, 9.863], [2.123, 1.965, 5.954], [7.344, 4.416, 11.369], [8.705, 9.601, 11.594], [7.811, 5.912, 11.829], [6.756, 10.362, 6.376], [8.835, 9.25, 5.108], [3.507, 8.326, 12.515], [4.581, 0.067, 11.831], [10.26, 2.956, 8.749], [2.582, 0.539, 6.541], [6.294, 7.138, 6.598], [2.993, 9.385, 10.153], [7.734, 7.048, 5.917], [0.338, 4.164, 15.208], [8.375, 3.715, 10.348], [7.853, 6.302, 13.404], [1.804, 5.715, 12.48], [1.622, 3.173, 11.917], [1.456, 0.922, 10.622], [10.331, 5.324, 7.53], [5.949, 4.606, 10.572], [0.885, 4.975, 10.036], [8.806, 2.597, 9.272], [6.918, 1.074, 11.513], [3.7, 4.014, 5.85], [6.009, 8.771, 9.063], [9.009, 7.567, 20.265], [1.887, 7.346, 22.386], [5.384, 0.662, 23.913], [0.136, 0.976, 22.087], [5.384, 3.47, 23.851], [3.442, 5.364, 19.453], [8.888, 2.095, 22.38], [9.022, 0.604, 17.595], [2.132, 5.262, 17.226], [1.884, 0.663, 23.908], [5.203, 6.387, 18.497], [7.422, 1.866, 18.159], [5.388, 8.723, 23.859], [5.388, 7.347, 22.39], [1.921, 9.265, 15.184], [1.933, 10.237, 19.882], [3.638, 10.011, 23.485], [5.23, 7.308, 16.622], [0.138, 10.013, 23.483], [9.217, 5.744, 14.078], [3.636, 0.977, 22.093], [8.887, 5.91, 23.91], [5.382, 5.909, 23.913], [7.141, 8.755, 21.908], [3.812, 3.407, 19.691], [0.136, 6.229, 22.091], [1.878, 1.047, 18.176], [5.285, 7.486, 20.201], [1.885, 5.909, 23.906], [3.636, 6.23, 22.09], [1.883, 3.47, 23.846], [7.136, 6.23, 22.098], [5.734, 4.452, 18.818], [3.63, 3.499, 21.896], [0.134, 4.759, 23.475], [0.326, 10.121, 17.911], [0.136, 8.75, 21.905], [4.803, 9.753, 15.487], [10.442, 3.331, 19.762], [3.633, 4.76, 23.477], [5.385, 2.095, 22.384], [8.617, 4.519, 19.382], [1.908, 7.652, 20.267], [7.138, 10.013, 23.489], [5.51, 9.889, 19.413], [1.885, 2.094, 22.377], [7.179, 8.782, 19.746], [1.89, 8.721, 23.854], [8.885, 3.471, 23.849], [0.132, 3.501, 21.892], [2.171, 4.911, 15.309], [3.472, 8.456, 16.308], [0.21, 8.968, 19.665], [8.881, 2.195, 20.35], [7.135, 3.504, 21.898], [7.137, 0.98, 22.099], [8.888, 8.722, 23.862], [6.554, 6.023, 14.31], [3.366, 7.574, 18.23], [7.135, 4.76, 23.482], [7.158, 3.15, 19.662], [3.587, 9.036, 19.712], [8.79, 9.956, 19.402], [8.891, 0.664, 23.91], [9.16, 6.26, 18.588], [1.893, 2.549, 20.075], [5.392, 2.287, 20.293], [1.955, 1.216, 16.048], [0.485, 5.227, 19.397], [3.645, 8.753, 21.903], [7.216, 7.141, 18.48], [8.888, 7.349, 22.391], [1.884, 6.234, 18.746], [5.89, 3.877, 14.535], [0.318, 7.476, 18.276], [0.873, 0.248, 14.896], [8.186, 3.591, 15.289], [3.651, 2.168, 18.141], [8.439, 1.885, 13.876], [0.048, 2.149, 18.153], [9.732, 0.822, 15.628], [7.413, 9.896, 17.029], [2.676, 6.842, 15.098], [3.376, 10.017, 17.763], [3.828, 1.376, 14.617], [6.676, 8.604, 15.432], [3.64, 3.723, 14.887], [7.273, 3.569, 12.75], [5.004, 2.295, 12.984], [5.52, 0.792, 17.5], [5.649, 1.974, 15.665], [1.695, 7.75, 13.356], [10.357, 9.233, 13.63]]}, "structure_after_r2SCAN": {"cell_angstrom": [10.5, 10.5, 29.0], "elements": "O O O O O Si O Si O O O O Si O Si O Si O Si O O O O Si O Si Si Si O Si O O O Si O Si Si O Si Si O O Si O O Si O Si O O O O O O O Si Si O O O O Si O O O O O O Si O O Si O Hf O O O O Hf Hf O O Hf O O Hf O O Hf O Hf O O O O O Hf O Hf O O O O O O O Hf O O O Hf Hf Hf O O Hf O Hf Hf O O O Hf Hf Hf O O O O O O Hf Hf Hf O O Hf O O O O O O Hf Ti Sm O Ti O O Sm O O O O O Sm Sm O O O Sm O Sm O", "tags": "000101110101011001100000000101101110000000101101110011000101111110111101122221211211221121212222121122221221211221121212221111222112111211111212111111111111111111111", "positions_angstrom": [[1.98, 3.914, 7.847], [7.871, 2.614, 7.964], [5.545, 5.747, 6.469], [5.386, 8.377, 10.422], [4.013, 0.08, 5.888], [0.951, 1.548, 11.97], [3.349, 4.208, 10.522], [1.916, 4.467, 11.243], [9.98, 6.447, 5.087], [9.388, 5.818, 16.109], [4.756, 4.007, 8.236], [5.0, 2.116, 10.077], [0.583, 4.335, 8.576], [7.26, 9.795, 9.385], [4.192, 9.098, 11.244], [0.914, 9.46, 8.826], [7.845, 2.907, 6.35], [9.947, 1.392, 12.48], [2.063, 10.435, 9.425], [8.814, 4.104, 5.828], [8.344, 1.584, 5.514], [6.611, 7.559, 8.146], [1.002, 4.284, 5.433], [5.262, 9.753, 6.505], [1.362, 9.98, 6.312], [8.335, 0.04, 6.036], [10.143, 5.045, 5.927], [9.044, 9.188, 13.046], [5.351, 8.254, 5.881], [9.529, 4.574, 15.056], [7.955, 9.886, 13.995], [2.798, 0.661, 8.14], [8.727, 7.627, 13.355], [8.014, 0.049, 10.579], [1.883, 0.911, 13.176], [9.176, 7.733, 5.725], [5.084, 4.227, 6.667], [10.095, 8.07, 7.022], [2.203, 3.553, 6.259], [0.196, 9.522, 7.377], [6.27, 3.27, 6.099], [4.989, 9.603, 8.092], [5.418, 1.448, 11.496], [9.394, 0.018, 7.292], [8.995, 1.076, 9.862], [4.712, 3.721, 9.82], [2.123, 1.965, 5.954], [7.332, 4.365, 11.261], [8.793, 9.463, 11.47], [7.887, 5.875, 11.527], [6.756, 10.362, 6.376], [8.835, 9.25, 5.108], [3.718, 8.219, 12.452], [4.617, 0.063, 11.859], [10.26, 2.956, 8.749], [2.582, 0.539, 6.541], [6.294, 7.138, 6.598], [3.014, 9.388, 10.186], [7.734, 7.048, 5.917], [0.496, 3.898, 15.062], [8.352, 3.622, 10.291], [8.22, 6.114, 13.082], [1.994, 5.433, 12.554], [1.352, 3.098, 11.85], [1.423, 0.906, 10.539], [10.331, 5.324, 7.53], [5.899, 4.54, 10.545], [0.93, 4.996, 10.029], [8.824, 2.533, 9.239], [6.992, 0.951, 11.509], [3.7, 4.014, 5.85], [6.058, 8.798, 9.024], [9.314, 7.32, 19.74], [2.268, 7.121, 21.905], [5.766, 0.438, 23.433], [0.518, 0.752, 21.606], [5.764, 3.245, 23.371], [3.767, 5.117, 18.922], [9.269, 1.871, 21.9], [9.402, 0.466, 17.479], [2.324, 5.155, 16.72], [2.266, 0.438, 23.428], [5.491, 6.113, 18.08], [7.746, 1.688, 17.712], [5.769, 8.498, 23.379], [5.769, 7.122, 21.909], [2.34, 9.255, 14.843], [2.299, 10.033, 19.532], [4.019, 9.787, 23.004], [5.408, 6.734, 16.155], [0.519, 9.789, 23.002], [9.494, 5.238, 13.547], [4.017, 0.753, 21.613], [9.268, 5.686, 23.43], [5.763, 5.685, 23.432], [7.522, 8.53, 21.428], [4.191, 3.191, 19.226], [0.517, 6.005, 21.61], [2.244, 0.862, 17.84], [5.704, 7.252, 19.73], [2.266, 5.685, 23.426], [4.017, 6.005, 21.61], [2.264, 3.246, 23.365], [7.517, 6.006, 21.617], [6.067, 4.2, 18.356], [4.011, 3.275, 21.415], [0.515, 4.534, 22.995], [0.703, 9.926, 17.539], [0.517, 8.526, 21.424], [5.311, 9.372, 15.33], [10.809, 3.188, 19.315], [4.014, 4.535, 22.996], [5.766, 1.871, 21.904], [8.978, 4.293, 18.762], [2.268, 7.429, 19.82], [7.519, 9.788, 23.008], [5.817, 9.684, 19.078], [2.266, 1.87, 21.897], [7.565, 8.623, 19.142], [2.271, 8.496, 23.374], [9.266, 3.247, 23.369], [0.512, 3.276, 21.412], [2.266, 4.741, 14.751], [3.796, 8.217, 15.9], [0.604, 8.757, 19.258], [9.252, 2.009, 19.856], [7.516, 3.279, 21.418], [7.518, 0.756, 21.619], [9.269, 8.498, 23.382], [6.956, 6.02, 14.072], [3.724, 7.392, 17.813], [7.516, 4.536, 23.001], [7.518, 2.964, 19.201], [3.943, 8.829, 19.301], [9.264, 9.798, 19.234], [9.272, 0.439, 23.43], [9.52, 6.085, 18.092], [2.269, 2.343, 19.618], [5.769, 2.059, 19.815], [2.17, 1.138, 15.777], [0.795, 5.073, 18.933], [4.026, 8.529, 21.423], [7.532, 6.949, 17.856], [9.269, 7.124, 21.91], [2.198, 6.061, 18.221], [5.953, 3.938, 14.464], [0.677, 7.308, 17.796], [1.035, 0.155, 14.74], [8.305, 3.539, 15.236], [4.013, 1.98, 17.673], [8.265, 1.664, 13.925], [0.415, 1.955, 17.78], [9.877, 0.643, 15.476], [7.804, 9.531, 17.146], [2.835, 6.709, 14.785], [3.677, 9.825, 17.371], [4.02, 1.083, 14.268], [7.207, 7.988, 15.428], [3.718, 3.503, 14.68], [7.307, 3.579, 12.663], [5.006, 2.392, 12.705], [5.836, 0.51, 17.107], [6.07, 1.732, 15.135], [1.771, 7.701, 13.13], [10.605, 9.305, 13.457]]}, "notes_on_the_results": {"known_limit": "Where our DFT code holds a lanthanide's 4f shell in the core, it uses pslibrary's PAW files with an added f projector. That projector was set by agreement with VASP, so a repeat in VASP isn't wholly independent. "}, "run_times": ["melt and quench of 2 cells with the learned potential PET-MAD, 64 runs (165 atoms): 2,816 to 5,030 s each on 4 vCPUs (AMD EPYC, Intel Xeon).", "r²SCAN relaxation in our DFT code, 128 runs (165 atoms): 167 to 1,316 s each on 16 vCPUs (AMD EPYC, Intel Xeon).", "HSE06 single point in our DFT code, 4 runs (165 atoms): 504 to 948 s each on 16 vCPUs (AMD EPYC, Intel Xeon)."]}